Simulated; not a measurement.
{"formula": "Ga3Bi", "space_group": "P4mm", "property": "plasma frequency and Fermi velocity", "method": {"name": "r²SCAN", "program": "The DFT code and BoltzTraP2 26.3.1", "known_error": "In our tests on 28 metals, its plasma frequencies missed the measured ones by 13% in the median and were mostly too high, most of all in the magnets Fe and FeSn, at 1.7 and 2.6 times the measured."}, "notes": ["BoltzTraP2 interpolated the bands from 540 irreducible k-points. The sums over the Fermi surface are at 300 K, without spin–orbit coupling. The plasma frequency is Drude's, unscreened. All electrons are taken to have one mean free path λ, which isn't calculated. Correlations that make electrons heavier are left out."], "structure": {"cell": {"a": 3.932, "c": 5.858}, "sites": [["Ga", "1a", 0, 0, 0], ["Ga", "2c", 0.5, 0, 0.3213], ["Bi", "1b", 0.5, 0.5, 0.705]], "relaxed_in": "r²SCAN", "starting_structure": "a calculated one from the Alexandria database"}, "values": {"plasma_frequency_eV": 7.25, "rms_fermi_velocity_1e5_m_per_s": 10.8, "resistivity_times_mean_free_path_1e-16_ohm_m2": 10.6, "lowest_plasma_frequency_eV": 6.37, "highest_plasma_frequency_eV": 7.66, "resistivity_times_mean_free_path_along_best_axis_1e-16_ohm_m2": 9.43, "resistivity_times_mean_free_path_along_worst_axis_1e-16_ohm_m2": 14.1}, "ground_state": {"method": "r²SCAN", "program": "dft", "energy_above_hull_meV_per_atom": 165, "magnetic_order": "none"}, "notes_on_the_results": {"notes": ["The plasma frequency is 7.66 eV in the ab plane and 6.37 along c, with a root mean square of 7.25. On their own k-mesh, these sums have 0.39 states per eV and atom at the Fermi level.", "The resistivity times λ is 9.43 × 10⁻¹⁶ Ω m² in the ab plane and 14.1 along c, with a harmonic mean of 10.6."]}, "run_times": {"this_property": ["r²SCAN single point with band energies, 5 runs (4 atoms, 490 k-points): from 13 s (bands at 90 k-points) to 22 s (bands at 320 k-points) on 4 vCPUs (Intel Xeon), summing to 92 s.", "BoltzTraP2, band interpolation and Boltzmann transport, 3 runs (4 atoms, 7 bands): from 8 s (220 irreducible k-points) to 10 s (90 irreducible k-points) on 4 vCPUs (AMD EPYC), summing to 26 s.", "Together these used 7.9 vCPU-minutes."]}}